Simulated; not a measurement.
{"formula": "LiCaAlF6", "space_group": "P-31c", "property": "the elastic constants, and the bulk, shear and Young's moduli", "method": {"name": "small strains, starting from the crystal as relaxed in rVV10", "program": "VASP 6.6.1", "run_in": "rVV10", "as_run": ["VASP strained the relaxed crystal, in rVV10."], "in_general": "The cell is strained slightly along each independent direction, its atoms are relaxed, and the elastic constants are read from the stresses, in the ground state's own method and magnetic order. The moduli are Hill's means for a dense polycrystal at 0 K. They say how a perfect crystal gives at first, and nothing of when it yields or breaks. Our DFT code, VASP or ABINIT gives the forces and stresses, and our own scripts fit the constants to them. Outside our DFT code they also relax the atoms, and they correct VASP's stress for its cutoff."}, "notes": ["VASP strained the relaxed crystal, in rVV10."], "values": {"bulk_modulus_in_GPa": 73, "shear_modulus_in_GPa": 38, "Young's_modulus_in_GPa": 96}, "structure": {"cell": {"a": 5.037, "c": 9.66}, "sites": [["Li", "2c", "1/3", "2/3", 0.25], ["Ca", "2b", 0, 0, 0], ["Al", "2d", "2/3", "1/3", 0.25], ["F", "12i", 0.0267, 0.3746, 0.6421]], "relaxed_in": "rVV10", "starting_structure": "a measured one from the Crystallography Open Database"}, "notes_on_the_results": {"notes": ["Elastic constants in GPa (atoms relaxed under strains of about 1%, x along a and y in the plane of a and b): C₁₁ = 121, C₁₂ = 44.8, C₁₃ = 53.9, C₃₃ = 107, C₄₄ = 52.0, C₁₅ = 18.9.", "A polycrystal, by Hill's mean: bulk modulus 72.6 GPa, shear modulus 37.6 GPa, Young's modulus 96.2 GPa, Poisson's ratio 0.28."]}, "run_times": {"this_calculation": ["The learned potential PET-OMat, finite-difference Hessian to precondition DFT's relaxation, 5 runs (18 atoms): 10 to 13 s each on 4 vCPUs (AMD EPYC), summing to 61 s.", "VASP, rVV10 relaxation in a fixed cell for the elastic constants, 5 runs (18 atoms, 108 k-points): from 91 s (2 steps) to 4.0 min (3 steps) on 32 vCPUs, summing to 14 min.", "Together these used 7.6 vCPU-hours."]}}